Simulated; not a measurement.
{"formula": "SrCu2Ga5", "space_group": "Immm", "property": "Bader charges", "method": {"name": "r²SCAN, with Bader's analysis of the density", "program": "our DFT code", "known_error": "In our tests on over 100 crystals, our DFT code's and VASP's mean charges of an element differed by 0.01 e in the median, and by about 0.3 e at most, in perchlorates, where our DFT code's match a calculation with all the electrons."}, "notes": ["A Bader charge is not an oxidation state: in a salt it's usually smaller, and in an alloy it also counts how the atoms share the space.", "Our own script averages the atoms' charges, and gives any maximum of the density on a bond between two like atoms of a non-metal or metalloid to those atoms.", "Electrons between the atoms, as in an electride, count as an atom's unless the density has a maximum there."], "values": {"mean_charges_e": {"Sr": 1.37, "Cu": -0.49, "Ga": -0.08}, "mean_basin_volumes_Å3": {"Sr": 18.8, "Cu": 15.9, "Ga": 18.3}}, "structure": {"cell": {"a": 4.059, "b": 7.093, "c": 9.868}, "sites": [["Sr", "2a", 0, 0, 0], ["Cu", "4j", 0.5, 0, 0.2592], ["Ga", "2d", 0.5, 0, 0.5], ["Ga", "8l", 0, 0.1895, 0.3491]], "relaxed_in": "r²SCAN", "starting_structure": "a calculated one from the Open Quantum Materials Database"}, "ground_state": {"method": "r²SCAN", "program": "our DFT code", "energy_above_hull_meV_per_atom": 43, "magnetic_order": "none"}, "run_times": {"this_property": ["Our DFT code, r²SCAN single point with Bader charges (8 atoms, 640 k-points): 30 s on 4 vCPUs (AMD EPYC)."]}}